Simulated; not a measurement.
{"formula": "YNiHf2N4", "space_group": "Cmcm", "property": "relaxed structure and formation energy", "method": {"name": "r²SCAN", "program": "dft", "known_error": "On magnetic metals in our tests, it missed measured formation enthalpies by 0.08 eV per atom and volumes by 2% on average. Its competing phases and elements may have used any of our builds. Put on one zero, their energies agreed within 0.13 meV per atom in nine of ten, but about one magnetic run in fifty ended in another state."}, "notes": ["A learned potential took the relaxation's first steps, and DFT finished it. No distortion of lower symmetry was looked for, except any that an order of spins or orbitals brings, so the crystal may be unstable against one.", "The values with spin–orbit coupling rest on a further run, with no atom moved and the spins started along c. All the others leave it out.", "The hull is built from a list of measured and predicted phases of these elements, in the same method. Most of those were relaxed by a learned potential and then loosely by DFT, which in a few left the potential's cell as it was.", "In our tests the cohesive energies of 22 transition metals missed by 0.4 eV per atom on average, and a compound carries its elements' errors in proportion.", "The states at the Fermi level are averaged over about 0.1 eV.", "A label such as N1 counts that element's sites, in the structure's order.", "Our list of phases has no other structure of this formula, so none was compared.", "r²SCAN can give a metal moments that are too large, or that the real one lacks, and can choose the wrong order."], "caution": "Some of these results are doubtful; see the notes after them.", "structure": {"cell": {"a": 3.199, "b": 10.774, "c": 10.994}, "sites": [["Y", "4c", 0, 0.1095, 0.25], ["Ni", "4c", 0, 0.8464, 0.25], ["Hf", "8f", 0, 0.3678, 0.0567], ["N", "4a", 0, 0, 0], ["N", "4c", 0, 0.4521, 0.25], ["N", "8f", 0, 0.2685, 0.6125]], "relaxed_in": "r²SCAN", "before_relaxation": {"source": "a calculated one from the Alexandria database", "space_group": "Cmcm", "cell": {"a": 3.204, "b": 10.815, "c": 11.039}, "sites": [["Y", "4c", 0, 0.1115, 0.25], ["Ni", "4c", 0, 0.848, 0.25], ["Hf", "8f", 0, 0.368, 0.056], ["N", "4a", 0, 0, 0], ["N", "4c", 0, 0.4503, 0.25], ["N", "8f", 0, 0.269, 0.6129]]}}, "values": {"formation_energy_eV_per_atom": -1.545, "energy_above_hull_meV_per_atom": 54, "cohesive_energy_eV_per_atom": 6.63, "band_gap_eV": 0.0, "states_at_fermi_level_per_eV_per_atom": 0.22, "unenhanced_sommerfeld_coefficient_mJ_per_K2_per_mol_of_atoms": 0.51, "density_g_per_cm3": 9.83, "volume_Å3_per_atom": 11.84, "magnetic_order": "antiferromagnetic", "kind_of_order_is_decided_in_this_method": false, "net_moment_μB_per_formula_unit": 0.0, "formation_energy_with_spin_orbit_eV_per_atom": -1.542, "band_gap_with_spin_orbit_eV": 0.0, "states_at_fermi_level_with_spin_orbit_per_eV_per_atom": 0.21, "dimensions_of_bonding": 3, "is_polar": false, "nearest_neighbours_Å": {"Ni–N": 1.95, "Hf–N": 2.15, "Y–N": 2.33}, "neighbours": {"Y": "8 N (2 at 2.33, 4 at 2.56 and 2 at 2.99 Å), 3 Ni (1 at 2.84 and 2 at 3.01 Å), 2 Y at 3.20 Å and 10 Hf (2 at 3.50, 4 at 3.72 and 4 at 3.74 Å)", "Ni": "4 N (2 at 1.95 and 2 at 1.96 Å), 4 Hf at 2.67 Å and 3 Y (1 at 2.84 and 2 at 3.01 Å) [NiN₄ tetrahedron, angles 101 to 112°]", "Hf": "6 N at 2.15 to 2.31 Å, 2 Ni at 2.67 Å, 5 Hf (1 at 3.11, 2 at 3.20 and 2 at 3.25 Å) and 5 Y (1 at 3.50, 2 at 3.72 and 2 at 3.74 Å) [HfN₆ octahedron, angles 85 to 94°]", "N1": "4 Hf at 2.23 Å and 2 Y at 2.99 Å", "N2": "2 Ni at 1.96 Å (109° apart), 2 Hf at 2.31 Å and 2 Y at 2.33 Å", "N3": "1 Ni at 1.95 Å, 3 Hf (1 at 2.15 and 2 at 2.26 Å) and 2 Y at 2.56 Å"}, "shortest_distances_of_other_pairs_Å": {"Ni–Ni": 3.2}, "lowest_mixture_of_other_formulas": [{"formula": "YHf4N6", "space_group": "Cmcm", "share_of_atoms": 0.688, "formation_energy_eV_per_atom": -1.968, "structure_is_from": "Alexandria"}, {"formula": "YN", "space_group": "Fm-3m", "share_of_atoms": 0.125, "formation_energy_eV_per_atom": -1.959, "structure_is_from": "the Materials Project"}, {"formula": "Ni", "share_of_atoms": 0.125}, {"formula": "N2", "space_group": "Pa-3", "share_of_atoms": 0.062, "formation_energy_eV_per_atom": -0.016, "structure_is_from": "the Materials Project"}], "energy_above_that_mixture_meV_per_atom": 54}, "notes_on_the_results": {"notes": ["Through its 8 N, Y shares faces with 2 Y, edges with 3 Ni and 10 Hf, and corners with 2 Y, 2 Ni and 4 Hf. Through its 4 N, Ni shares edges with 3 Y and 4 Hf, and corners with 2 Y, 2 Ni (Ni–N–Ni 109°) and 2 Hf. Through its 6 N, Hf shares edges with 5 Y, 2 Ni and 5 Hf, and corners with 2 Y, 1 Ni and 3 Hf (Hf–N–Hf 134 to 180°).", "The formation energy is relative to hcp Y (ferromagnetic in r²SCAN, unlike the real metal; the moments lower that metal by about 40 meV per Y atom), ferromagnetic fcc Ni, hcp Hf and N₂ molecules.", "The magnetic order is undecided, since the lowest states are too close to rank with confidence.", "Its electrons could fill whole bands, but these overlap the next by at least 1.02 eV."]}, "run_times": {"relaxation_and_ground_state": ["The learned potential PET-OMat, first guess at the structure, which DFT may not use (16 atoms): 12 s on 4 vCPUs (AMD EPYC).", "r²SCAN single point, 2 runs (16 atoms): 39 s (192 k-points, light settings) and 2.2 min (80 k-points, spin-polarised) on 4 vCPUs (Intel Xeon).", "r²SCAN single point, 10 runs: from 8 s (16 atoms, 192 k-points, spin-polarised, light settings) to 1.8 min (64 atoms, 48 k-points, spin-polarised, light settings) on 16 vCPUs (AMD EPYC), summing to 5.3 min.", "r²SCAN relaxation, 4 runs (16 atoms): from 14 s (192 k-points, 6 steps) to 48 s (450 k-points, spin-polarised, 4 steps) on 16 vCPUs (AMD EPYC), summing to 1.9 min.", "r²SCAN single point, with its SCF unconverged (32 atoms, 96 k-points, spin-polarised, light settings): 5.8 min on 16 vCPUs (AMD EPYC).", "r²SCAN single point (32 atoms, 96 k-points, spin-polarised, light settings): 5.7 min on 32 vCPUs (AMD EPYC).", "r²SCAN single point, 2 runs (32 atoms, 96 k-points, spin-polarised, light settings): 4.2 to 4.7 min each on 16 vCPUs (AMD EPYC).", "r²SCAN single point with band energies (16 atoms, 450 k-points, bands at 234 k-points, spin-polarised): 71 s on 16 vCPUs (AMD EPYC).", "r²SCAN single point with density of states (16 atoms, 96 k-points, 768-point k-mesh for the density of states, spin-polarised): 33 s on 16 vCPUs (AMD EPYC).", "r²SCAN+SOC single point with density of states (16 atoms, 96 k-points, 768-point k-mesh for the density of states): 2.0 min on 16 vCPUs (AMD EPYC).", "Together these used 10 vCPU-hours."]}}